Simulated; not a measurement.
{"formula": "ScVB3", "space_group": "Cmcm", "property": "relaxed structure and formation energy", "method": {"name": "r²SCAN", "program": "dft", "known_error": "On alloys and other crystals with few anions or none in our tests, it missed measured formation enthalpies by 0.05 eV per atom and volumes by 1.5% on average. Its competing phases and elements may have used any of our builds. Put on one zero, their energies agreed within 0.13 meV per atom in nine of ten, but about one magnetic run in fifty ended in another state."}, "notes": ["A learned potential took the relaxation's first steps, and DFT finished it. No distortion of lower symmetry was looked for, except any that an order of spins or orbitals brings, so the crystal may be unstable against one.", "The hull is built from a list of measured and predicted phases of these elements, in the same method. Most of those were relaxed by a learned potential and then loosely by DFT, which in a few left the potential's cell as it was.", "In our tests the cohesive energies of 22 transition metals missed by 0.4 eV per atom on average, and a compound carries its elements' errors in proportion.", "The states at the Fermi level are averaged over about 0.1 eV.", "A label such as B1 counts that element's sites, in the structure's order.", "The formation energy is relative to hcp Sc (ferromagnetic in r²SCAN, unlike the real metal; the moments lower that metal by about 40 meV per Sc atom), bcc V and α-rhombohedral B.", "Our list of phases has no other structure of this formula, so none was compared."], "structure": {"cell": {"a": 3.307, "b": 18.938, "c": 3.053}, "sites": [["Sc", "4c", 0, 0.0736, 0.25], ["V", "4c", 0, 0.7933, 0.25], ["B", "4c", 0, 0.3784, 0.25], ["B", "4c", 0, 0.4766, 0.25], ["B", "4c", 0, 0.6722, 0.25]], "relaxed_in": "r²SCAN", "before_relaxation": {"source": "a calculated one from the Alexandria database", "space_group": "Cmcm", "cell": {"a": 3.312, "b": 18.974, "c": 3.059}, "sites": [["Sc", "4c", 0, 0.0733, 0.25], ["V", "4c", 0, 0.7935, 0.25], ["B", "4c", 0, 0.3786, 0.25], ["B", "4c", 0, 0.4766, 0.25], ["B", "4c", 0, 0.6719, 0.25]]}}, "values": {"formation_energy_eV_per_atom": -0.807, "energy_above_hull_meV_per_atom": 102, "cohesive_energy_eV_per_atom": 6.26, "band_gap_eV": 0.0, "states_at_fermi_level_per_eV_per_atom": 0.38, "unenhanced_sommerfeld_coefficient_mJ_per_K2_per_mol_of_atoms": 0.89, "density_g_per_cm3": 4.46, "volume_Å3_per_atom": 9.56, "magnetic_order": "none", "dimensions_of_bonding": 3, "is_polar": false, "nearest_neighbours_Å": {"B–B": 1.77, "V–B": 2.29, "Sc–B": 2.43}, "neighbours": {"Sc": "12 B at 2.43 to 2.49 Å, 2 V at 2.95 Å and 6 Sc (2 at 3.05, 2 at 3.18 and 2 at 3.31 Å)", "V": "7 B (1 at 2.29, 2 at 2.31 and 4 at 2.34 Å), 8 V (4 at 2.78, 2 at 3.05 and 2 at 3.31 Å) and 2 Sc at 2.95 Å", "B1": "3 B (2 at 1.80 and 1 at 1.86 Å), 2 V at 2.31 Å and 4 Sc at 2.43 Å", "B2": "3 B (2 at 1.77 and 1 at 1.86 Å) and 6 Sc (4 at 2.44 and 2 at 2.47 Å)", "B3": "2 B at 1.80 Å (116° apart), 5 V (1 at 2.29 and 4 at 2.34 Å) and 2 Sc at 2.49 Å"}, "lowest_mixture_of_other_formulas": [{"formula": "ScB2", "space_group": "P6/mmm", "share_of_atoms": 0.6, "formation_energy_eV_per_atom": -0.903, "structure_is_from": "the Materials Project"}, {"formula": "VB", "space_group": "Cmcm", "share_of_atoms": 0.4, "formation_energy_eV_per_atom": -0.917, "structure_is_from": "the Materials Project"}], "energy_above_that_mixture_meV_per_atom": 102}, "notes_on_the_results": {"notes": ["No lower state came from starting with parallel or opposed spins."]}, "run_times": {"relaxation_and_ground_state": ["The learned potential PET-OMat, first guess at the structure, which DFT may not use (10 atoms): 12 s on 4 vCPUs (Intel Xeon).", "r²SCAN single point, 9 runs (10 atoms): from 6 s (96 k-points, spin-polarised) to 18 s (336 k-points, spin-polarised, light settings) on 4 vCPUs (AMD EPYC), summing to 1.8 min.", "r²SCAN single point, 4 runs (20 atoms, spin-polarised, light settings): from 8 s (168 k-points) to 20 s (240 k-points) on 16 vCPUs (AMD EPYC), summing to 51 s.", "r²SCAN relaxation, 2 runs (10 atoms): 9 s (384 k-points, 6 steps) and 9 s (900 k-points, 5 steps) on 16 vCPUs (AMD EPYC).", "r²SCAN single point with band energies (10 atoms, 528 k-points, bands at 387 k-points): 6 s on 16 vCPUs (AMD EPYC).", "Together these used 28 vCPU-minutes."]}}